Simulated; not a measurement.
{"formula": "C16H16BLiO20", "space_group": "I-4", "property": "band gap under pressure", "method": {"name": "r²SCAN+rVV10, from cells of slightly less and more volume with the shape and atoms relaxed, at 0 K", "program": "dft", "known_error": "In our tests of r²SCAN on nine mostly stiff crystals without moments, the gap's dE/d ln V was on average 1.0 eV from the measured one and its dE/dP 7 meV per GPa, though a soft crystal's error per GPa can be many times that."}, "notes": ["Its molecules, chains or layers are only weakly bound to one another, so the modulus, and any slope per GPa, is rough.", "The remaining notes are on the crystal's structure and ground state.", "In a crystal of molecules, the gap in r²SCAN+rVV10 was typically 35 to 45% narrower than by G₀W₀ in our tests."], "caution": "Some of these results are doubtful; see the notes after them.", "values": {"gap_slope_with_pressure_meV_per_GPa": 2.2, "gap_slope_with_log_volume_eV": -0.03, "least_direct_gap_slope_with_log_volume_eV": -0.06, "hydrostatic_bulk_modulus_GPa": 11.8}, "structure": {"cell": {"a": 10.052, "c": 10.541}, "sites": [["Li", "2a", 0, 0, 0], ["H", "8g", 0.0468, 0.1779, 0.2974], ["H", "8g", 0.0798, 0.8376, 0.6126], ["H", "8g", 0.0755, 0.6945, 0.7929], ["H", "8g", 0.19, 0.8002, 0.8757], ["B", "2c", 0, 0.5, 0.25], ["C", "8g", 0.0552, 0.5526, 0.4541], ["C", "8g", 0.1498, 0.166, 0.326], ["C", "8g", 0.168, 0.8003, 0.1484], ["C", "8g", 0.1662, 0.753, 0.7858], ["O", "8g", 0.0839, 0.5808, 0.3343], ["O", "8g", 0.0767, 0.8602, 0.0996], ["O", "8g", 0.1059, 0.6003, 0.5466], ["O", "8g", 0.1623, 0.226, 0.7447], ["O", "8g", 0.1875, 0.2828, 0.3982]], "relaxed_in": "r²SCAN+rVV10", "starting_structure": "a measured one from the Crystallography Open Database"}, "ground_state": {"method": "r²SCAN+rVV10", "program": "dft", "energy_above_hull_meV_per_atom": 187, "band_gap_eV": 4.07, "magnetic_order": "none"}, "notes_on_the_results": {"notes": ["With 2% less and more volume (steps of 0.02 in ln V), and the shape and atoms relaxed, the pressure changes by +0.26 and −0.22 GPa, which is a bulk modulus of 11.8 GPa. Each 1% of volume changes a by 0.25% and c by 0.50%.", "The r²SCAN+rVV10 gap changes by 0 meV when squeezed and by −1 meV when stretched, so dE/d ln V is −0.03 eV and dE/dP is 2.2 meV per GPa.", "The least direct gap changes by +1 meV when squeezed and by −1 meV when stretched, so its dE/d ln V is −0.06 eV and its dE/dP is 5.3 meV per GPa.", "A slope of under 1 eV in the volume is within the method's error, so even its sign is unsure.", "The remaining notes are on the crystal's structure and ground state.", "Its volume ends 6% smaller than in the measured structure from which it began. The calculation leaves out thermal and zero-point expansion."]}, "run_times": {"this_property": ["r²SCAN+rVV10 relaxation in a fixed cell, 5 runs (54 atoms, 72 k-points): from 25 s (2 steps) to 76 s (9 steps) on 16 vCPUs (Intel Xeon), summing to 4.5 min.", "r²SCAN+rVV10 single point with band energies, 3 runs (54 atoms, 3×3×3 k-mesh, bands at 9 k-points): 17 to 19 s each on 16 vCPUs (Intel Xeon), summing to 54 s.", "Together these used 86 vCPU-minutes."]}}